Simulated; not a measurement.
{"formula": "AgCrO4", "space_group": "P2_1/c", "property": "Bader charges", "method": {"name": "r²SCAN+rVV10, with Bader's analysis of the density", "program": "our DFT code", "known_error": "In our tests on over 100 crystals, our DFT code's and VASP's mean charges of an element differed by 0.01 e in the median, and by about 0.3 e at most, in perchlorates, where our DFT code's match a calculation with all the electrons."}, "notes": ["Sites are numbered by element in the order of the structure's list, and are given only where an element's atoms differ by 0.05 e or more.", "A Bader charge is not an oxidation state: in a salt it's usually smaller, and in an alloy it also counts how the atoms share the space.", "Our own script averages the atoms' charges, and gives any maximum of the density on a bond between two like atoms of a non-metal or metalloid to those atoms.", "The remaining notes are on the crystal's structure and ground state.", "Without a U, the gap in r²SCAN+rVV10 of a compound with moments on an open d shell can be several times too narrow.", "r²SCAN+rVV10 can choose the wrong magnetic order, or give one to a crystal that really has none."], "caution": "The crystal's structure or ground state is in some doubt; see the notes after the results.", "values": {"mean_charges_e": {"Ag": 1.18, "Cr": 2.18, "O": -0.84}, "charges_of_unlike_sites_e": {"O1": -0.8, "O2": -0.9, "O3": -0.85, "O4": -0.81}, "mean_basin_volumes_Å3": {"Ag": 14.7, "Cr": 7.2, "O": 14.3}}, "structure": {"cell": {"a": 5.48, "b": 8.19, "c": 8.55, "beta": 124.51}, "sites": [["Ag", "4e", 0.0814, -0.0203, 0.3371], ["Cr", "4e", 0.3762, 0.1945, 0.1444], ["O", "4e", 0.2117, 0.0687, 0.9679], ["O", "4e", 0.1853, 0.1259, 0.5861], ["O", "4e", 0.3944, 0.1149, 0.3293], ["O", "4e", 0.2927, 0.7307, 0.2964]], "relaxed_in": "r²SCAN+rVV10", "starting_structure": "a calculated one from the Alexandria database"}, "ground_state": {"method": "r²SCAN+rVV10", "program": "our DFT code", "energy_above_hull_meV_per_atom": 66, "magnetic_order": "antiferromagnetic"}, "notes_on_the_results": {"notes": ["The remaining notes are on the crystal's structure and ground state.", "The crystal's relaxation moved far from the starting structure.", "The crystal's strongest bonds, judged by their lengths, formed layers before its relaxation, and now form a three-dimensional network.", "Another structure of this formula, one from the Materials Project in space group Cmcm, lies 6 meV per atom below the crystal."]}, "run_times": {"this_property": ["Our DFT code, r²SCAN+rVV10 single point with Bader charges (24 atoms, 120 k-points, spin-polarised): 86 s on 16 vCPUs (AMD EPYC)."]}}